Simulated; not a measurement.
{"formula": "Sr3Fe2O4Cl2", "space_group": "I4/mmm", "property": "electronic permittivity and Born charges", "method": {"name": "HSE06 perturbation theory, with the ions held, on the structure from r²SCAN+U (U = 2.5 eV on Fe), in its magnetic order and averaged over that order's domains", "program": "dft", "known_error": "In our tests of HSE06 on 15 magnetic insulators, beside four in which it gave no value or didn't finish, the electronic permittivity was typically 6% from the measured one, and no crystal's mean error was much over 10%, except in two compounds of Eu, whose values were 20 and 51% too high."}, "notes": ["The indices and the reflectance, at normal incidence, hold well below the gap and above the vibrations, and the polarisability is by Clausius and Mossotti's relation. A single permittivity is a mean over directions, and the single index and the reflectance follow from the mean electronic permittivity. The principal indices are listed lowest first, and the birefringence is their spread.", "Tensors have x along a and y in the plane of a and b, and a Born tensor is that of the atom at its site's listed position, with a row for each direction of the field. An element's sites are numbered in the structure's order.", "The structure's stability wasn't tested in HSE06.", "The remaining notes are on the crystal's structure and ground state.", "In our tests on oxides, the gap in r²SCAN with a U missed measured ones by 0.5 eV on average, and was about as often too wide as too narrow.", "r²SCAN+U can choose the wrong magnetic order, or give one to a crystal that really has none."], "caution": "Some of these results are doubtful; see the notes after them.", "structure": {"cell": {"a": 4.023, "c": 22.652}, "sites": [["Sr", "2a", 0, 0, 0], ["Sr", "4e", 0, 0, 0.1516], ["Fe", "4e", 0, 0, 0.4265], ["O", "8g", 0, 0.5, 0.0774], ["Cl", "4e", 0, 0, 0.2955]], "relaxed_in": "r²SCAN+U (U = 2.5 eV on Fe)", "starting_structure": "a calculated one from the Materials Project"}, "values": {"electronic_permittivity": 3.93, "refractive_index": 1.98, "principal_refractive_indices": [1.965, 1.965, 2.019], "birefringence": 0.054, "reflectance_below_the_gap": 0.109, "electronic_polarisability_Å3_per_formula_unit": 21.6, "electronic_permittivity_tensor": [[3.86, 0, 0], [0, 3.86, 0], [0, 0, 4.08]], "born_charges_e": [{"site": "Sr1", "mean": 2.3, "tensor": [[2.43, 0, 0], [0, 2.43, 0], [0, 0, 2.04]]}, {"site": "Sr2", "mean": 2.57, "tensor": [[2.42, 0, 0], [0, 2.42, 0], [0, 0, 2.87]]}, {"site": "Fe", "mean": 2.31, "tensor": [[2.98, 0, 0], [0, 2.98, 0], [0, 0, 0.99]]}, {"site": "O", "mean": -2.29, "tensor": [[-3.2, 0, 0], [0, -2.16, 0], [0, 0, -1.52]]}, {"site": "Cl", "mean": -1.45, "tensor": [[-1.25, 0, 0], [0, -1.25, 0], [0, 0, -1.83]]}]}, "ground_state": {"method": "r²SCAN+U", "program": "dft", "energy_above_hull_meV_per_atom": 41, "magnetic_order": "antiferromagnetic"}, "notes_on_the_results": {"notes": ["Those differ slightly, which adds to the error of any difference between the runs, and can by itself fail a check.", "The field's k-mesh was a little too coarse. So HSE06's response is corrected by half of the change that PBEsol+U shows from that mesh to a converged one, since HSE06's electronic permittivity changed by about that share in our tests. Uncorrected, the mean electronic permittivity is 3.90.", "The remaining notes are on the crystal's structure and ground state.", "The lowest calculated mixture of competing phases rests on the fitted energy of Fe, with which that metal's compounds are usually off by 0.1 eV for each of its atoms, and seldom by over 0.3. Alloys and other metal-rich compounds of Fe are left out in r²SCAN+U, and one of them might lower the mixture."]}, "run_times": {"this_property": ["HSE06 single point (22 atoms, 9 k-points, spin-polarised): 2.0 min on 16 vCPUs (AMD EPYC).", "HSE06 DFPT permittivity and Born charges with their ground state (22 atoms, 9 k-points, spin-polarised): 13 min on 32 vCPUs (AMD EPYC).", "PBEsol+U single point, 4 runs (22 atoms, spin-polarised): from 11 s (20 k-points, light settings) to 23 s (36 k-points) on 4 vCPUs (AMD EPYC), summing to 60 s.", "PBEsol+U single point (22 atoms, 100 k-points, spin-polarised): 15 s on 16 vCPUs (AMD EPYC).", "PBEsol+U search for the lowest filling of the orbitals, 2 runs (22 atoms, 9 k-points, spin-polarised, light settings): 7 to 30 s each on 4 vCPUs (AMD EPYC).", "PBEsol+U single point with band energies, 3 runs (22 atoms, 100 k-points, spin-polarised): from 16 s (bands at 17 k-points) to 26 s (bands at 63 k-points) on 16 vCPUs (AMD EPYC), summing to 60 s.", "PBEsol+U DFPT permittivity and Born charges with their ground state (22 atoms, 9 k-points, spin-polarised): 51 s on 16 vCPUs (AMD EPYC).", "PBEsol+U DFPT permittivity and Born charges with their ground state (22 atoms, 48 k-points, further k-points of its own for the field's response, spin-polarised): 55 s on 16 vCPUs (AMD EPYC).", "Together these used 8.5 vCPU-hours."]}}